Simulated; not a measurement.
{"formula": "LaYCu2O2Se2", "space_group": "P4mm", "property": "band gap", "method": {"name": "HSE06, without phonons or spin–orbit coupling, but for the values that name the coupling", "program": "dft", "known_error": "In our tests on 80 compounds of Cu or Ag, HSE06 missed the measured gap by 0.35 eV on average, and was usually too narrow."}, "notes": ["The remaining notes are on the crystal's structure and ground state.", "r²SCAN binds monovalent Cu in oxides too weakly against divalent Cu and the metal, by about 0.1 eV for each Cu atom in our test against measurement. So it makes Cu₂O unstable against CuO and Cu, though the real one is stable."], "structure": {"cell": {"a": 3.966, "c": 8.777}, "sites": [["La", "1a", 0, 0, 0], ["Y", "1b", 0.5, 0.5, 0.2681], ["Cu", "2c", 0.5, 0, 0.6329], ["O", "2c", 0.5, 0, 0.1476], ["Se", "1a", 0, 0, 0.461], ["Se", "1b", 0.5, 0.5, 0.8084]], "relaxed_in": "r²SCAN", "starting_structure": "a calculated one from the Open Quantum Materials Database"}, "values": {"band_gap_eV": 2.36, "gap_type": "direct", "valence_top_at": "Γ", "conduction_bottom_at": "Γ", "least_direct_gap_eV": 2.36, "band_gap_with_spin_orbit_eV": 2.3}, "ground_state": {"method": "r²SCAN", "program": "dft", "energy_above_hull_meV_per_atom": 19, "band_gap_eV": 1.72, "magnetic_order": "none"}, "notes_on_the_results": {"notes": ["The gap with spin–orbit coupling is HSE06's, less the 0.06 eV that the coupling takes from the gap in r²SCAN on this structure."]}, "run_times": {"this_property": ["HSE06 single point with band energies (8 atoms, 64 k-points, bands at 1 k-point): 17 s on 16 vCPUs (AMD EPYC).", "r²SCAN+SOC single point with band energies (8 atoms, 64 k-points, with a search for the band edges over many further k-points): 28 s on 16 vCPUs (AMD EPYC).", "Together these used 12 vCPU-minutes.", "Of these, the runs added for a study of the band edges with spin–orbit coupling (methods run: r²SCAN+SOC) used 7.5 vCPU-minutes.", "A calculation may also rest on runs that weren't added for it."]}}